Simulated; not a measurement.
{"material": "amorphous SiO₂/largely crystalline HfO₂ with an oxide layer of 50% Nb and 50% Y", "family": "dipole layers between amorphous silica and largely crystalline hafnia", "design": {"dopant": "Nb", "codopant": "Y", "share": 50}, "added_cations_1e14_per_cm2": {"Nb": 3.63, "Y": 3.63}, "method": "Learned potentials made this structure. NEP89 quenched the two films, and PET-MAD relaxed them, and then, with every mass set to 25 u, melted the middle of the stack at 5000 K, held it at 3200 K for 4.5 ps, cooled it to 1400 K in 9 ps and then to 100 K, and relaxed it. r²SCAN at 500 eV (PAW, Γ point, dipole correction) then relaxed it for up to 12 steps, towards 0.12 eV/Å. Atoms tagged 0 stayed where the potentials put them, and those tagged 2 moved as one body. The undoped stacks' and crystalline oxides' values were calculated beforehand in the DFT code, with the same PAW files. A threshold shift is the vacuum step of a blank, which is the same stack with a layer of HfO₂, less this stack's.", "check_against_measurements": "This method missed its check: for six elements, differences between mean shifts were 0.32 V off, where 0.25 was allowed and predicting no change gives 0.44. That supports a large change's direction, and not its size. The other quantities are unchecked. No measured shift was compared for Nb. Measured with Y alone, in other stacks: −0.14 V for 0.1 nm of its oxide, and −0.22 V for 0.7 nm (Zheng et al., IEEE Transactions on Electron Devices, 2022).", "limits": "There is no silicon channel, gate metal or fixed charge, and the layer was put at the interface by hand. The potentials have no explicit long-range electrostatics. PET-MAD's energies favour large dipoles more than r²SCAN's do, so it probably exaggerates differences between layers. The slab's free faces can set its gap. The melt's height is fixed by an assumed volume for each oxide, which the added thickness mostly repeats.", "note": "This is one small glass. Its step scatters from glass to glass by 0.6 to 1.2 V, depending on the layer, so only the mean of many is a prediction. A state's shares are as the DFT code divides it among the atoms, and another division would give other shares.", "zero_of_the_shifts": "The blank only adds HfO₂ to HfO₂, which should shift nothing, yet its vacuum step lies 0.26 ± 0.05 V from that of the stack with no layer, for an unknown cause. So the zero of these shifts is unsure by about that much, and those from the blank were mostly more negative than the measured ones. This layer's mean shift is negative from the blank and positive from the stack with no layer, so the calculation doesn't show which way it moves a threshold.", "threshold_shift_of_all_cells_V": {"mean": -0.158, "standard_error": 0.061, "cells": 126, "mean_from_the_stack_with_no_layer": 0.104}, "r2SCAN": {"vacuum_step_hafnia_less_silica_eV": -1.694, "slab_gap_eV": 3.51, "highest_filled_state_shares": {"Si": 0.03, "O": 0.95, "Hf": 0.0, "Y": 0.01, "Nb": 0.0}, "lowest_empty_state_shares": {"Si": 0.0, "O": 0.34, "Hf": 0.04, "Y": 0.01, "Nb": 0.61}, "threshold_shift_V": -0.101, "largest_force_left_eV_per_angstrom": 0.063, "dopants": {"Nb": {"effective_coordination_number": 4.32, "oxygen_bond_angstrom": 1.904, "share_of_its_oxygens_on_Si": 0.15, "share_of_its_oxygens_on_Hf": 0.7}, "Y": {"effective_coordination_number": 4.81, "oxygen_bond_angstrom": 2.209, "share_of_its_oxygens_on_Si": 0.42, "share_of_its_oxygens_on_Hf": 0.58}}, "Si_O_Si_bridges": 43, "oxygens_on_one_Si": 10, "O_O_bonds": 0}, "structure_from_the_learned_potentials": {"cell_angstrom": [10.5, 10.5, 29.0], "elements": "Si O O Si O O Si O O O O O O O O O O O Si Si O Si O O O O Si Si O O Si O O Si Si O Si O Si Si O O O O Si Si O O O O O O O Si Si O O O Si Si Si O O Si O O O Si O O O Si O O O O Hf O O O O Hf O O O O Hf O O O O O O Hf O Hf O O Hf O O O O Hf Hf Hf Hf Hf O Hf Hf Hf Hf O Hf Hf Hf O Hf O O O O Hf O Hf O O O O O O O O O O Hf O O Hf O Hf O O O O Y Y O Nb O Y O O O O O Nb O O O O O O Y O Nb Nb", "tags": "001001101000110110010000100110111011001001111000011011011100100101110101111211211112112222121222212212221121211121221122111221112212122211222112111111111111111111111111", "positions_angstrom": [[9.808, 4.388, 5.851], [6.827, 3.411, 7.645], [8.73, 6.051, 11.697], [0.954, 9.727, 6.299], [6.502, 7.398, 5.303], [4.59, 6.683, 9.949], [2.933, 4.458, 8.956], [2.878, 5.903, 8.207], [8.598, 7.557, 9.628], [0.759, 0.532, 5.313], [5.803, 4.938, 5.855], [9.678, 7.114, 7.307], [4.773, 5.353, 12.257], [4.147, 9.695, 11.187], [9.866, 4.404, 7.466], [3.516, 8.618, 8.792], [2.455, 3.388, 16.624], [4.779, 7.23, 7.14], [6.358, 0.833, 6.287], [7.524, 0.977, 10.293], [8.28, 4.0, 5.457], [10.03, 7.358, 5.743], [0.396, 3.266, 5.358], [7.738, 0.859, 7.185], [6.09, 4.062, 10.435], [0.888, 8.255, 5.617], [6.811, 3.658, 6.049], [9.622, 6.705, 10.562], [1.585, 9.104, 12.974], [4.859, 0.7, 7.003], [0.027, 4.237, 8.924], [2.783, 7.156, 11.939], [5.574, 2.819, 12.866], [3.263, 0.778, 7.437], [5.858, 3.234, 8.994], [2.914, 4.786, 10.561], [3.914, 7.117, 8.483], [10.159, 9.804, 7.321], [5.917, 4.197, 12.074], [6.037, 6.415, 6.498], [4.265, 3.652, 8.464], [9.853, 3.479, 12.78], [6.283, 1.731, 9.484], [1.546, 3.724, 8.666], [3.781, 5.996, 11.183], [0.844, 1.93, 6.164], [7.196, 6.24, 7.657], [6.655, 10.052, 5.306], [10.175, 5.834, 5.177], [0.23, 1.342, 11.654], [10.482, 5.691, 9.658], [2.39, 1.992, 6.726], [0.18, 7.617, 11.362], [3.262, 9.791, 9.883], [7.415, 8.677, 5.7], [7.037, 10.164, 11.004], [9.852, 3.256, 9.998], [3.235, 0.706, 9.067], [9.21, 0.554, 7.832], [8.287, 7.394, 8.075], [9.651, 2.591, 11.467], [6.299, 2.237, 5.442], [8.869, 8.301, 5.056], [1.592, 8.306, 11.548], [10.222, 1.77, 7.363], [7.13, 4.76, 13.032], [8.121, 2.029, 11.407], [5.872, 1.976, 14.229], [7.6, 8.695, 7.342], [8.851, 0.578, 9.39], [2.43, 9.941, 6.967], [7.822, 6.29, 13.021], [1.159, 7.577, 15.312], [6.225, 2.758, 20.016], [6.194, 7.991, 19.958], [6.205, 9.035, 23.933], [7.954, 6.872, 19.792], [4.021, 9.001, 14.788], [2.707, 9.038, 23.935], [8.021, 5.557, 18.244], [6.505, 10.393, 16.523], [4.583, 0.169, 15.883], [9.778, 2.065, 15.969], [4.452, 6.632, 21.931], [0.744, 2.922, 18.196], [6.174, 0.21, 20.242], [4.45, 2.635, 23.507], [9.703, 6.596, 23.892], [0.954, 9.357, 22.122], [2.704, 3.783, 23.944], [4.43, 8.385, 18.16], [6.201, 1.342, 23.878], [9.344, 10.045, 16.565], [2.704, 10.472, 22.402], [0.946, 1.387, 21.922], [6.206, 10.473, 22.405], [4.45, 1.382, 21.921], [2.708, 0.263, 20.158], [9.705, 10.476, 22.408], [9.705, 9.04, 23.94], [9.724, 5.484, 20.204], [4.455, 9.355, 22.116], [7.954, 1.386, 21.926], [4.455, 7.889, 23.512], [0.844, 1.705, 19.862], [7.932, 1.747, 19.89], [0.951, 2.634, 23.512], [4.382, 6.86, 19.759], [6.198, 3.783, 23.935], [0.998, 6.847, 19.81], [9.718, 9.474, 18.65], [9.713, 4.31, 18.429], [7.956, 7.889, 23.512], [1.051, 5.465, 18.313], [6.202, 5.223, 22.411], [2.702, 5.224, 22.417], [2.682, 9.538, 18.495], [0.83, 0.43, 18.265], [0.954, 7.891, 23.517], [9.702, 1.344, 23.882], [6.156, 5.523, 20.218], [2.623, 2.822, 19.87], [8.018, 2.771, 17.893], [9.704, 5.226, 22.418], [7.957, 6.635, 21.93], [1.296, 1.717, 16.511], [9.741, 0.252, 20.294], [2.681, 8.045, 19.963], [7.954, 4.109, 22.125], [7.958, 9.358, 22.119], [2.651, 0.133, 16.603], [2.704, 6.596, 23.888], [0.886, 8.323, 18.154], [2.7, 1.341, 23.873], [0.953, 4.11, 22.13], [6.207, 6.593, 23.882], [6.213, 9.473, 18.575], [8.034, 8.281, 18.173], [4.449, 4.106, 22.12], [7.952, 2.637, 23.512], [9.701, 3.786, 23.944], [4.462, 1.656, 19.774], [2.71, 5.512, 20.287], [0.95, 6.637, 21.934], [8.731, 6.206, 14.379], [9.72, 7.994, 20.064], [5.834, 9.336, 12.442], [9.805, 6.945, 16.141], [5.71, 0.386, 13.954], [0.522, 0.324, 13.218], [6.814, 7.493, 12.944], [8.95, 3.836, 14.637], [3.496, 6.175, 14.637], [1.388, 1.331, 14.5], [7.339, 2.239, 14.972], [4.75, 2.094, 15.404], [8.004, 0.342, 18.454], [2.749, 4.127, 18.327], [1.741, 9.37, 10.371], [9.61, 2.846, 20.043], [9.458, 10.405, 13.805], [4.398, 3.011, 18.257], [9.814, 4.846, 16.41], [4.573, 0.339, 18.206], [6.17, 4.262, 18.418], [4.174, 5.513, 18.193], [8.244, 1.019, 16.553], [2.736, 7.68, 14.353]]}, "structure_after_r2SCAN": {"cell_angstrom": [10.5, 10.5, 29.0], "elements": "Si O O Si O O Si O O O O O O O O O O O Si Si O Si O O O O Si Si O O Si O O Si Si O Si O Si Si O O O O Si Si O O O O O O O Si Si O O O Si Si Si O O Si O O O Si O O O Si O O O O Hf O O O O Hf O O O O Hf O O O O O O Hf O Hf O O Hf O O O O Hf Hf Hf Hf Hf O Hf Hf Hf Hf O Hf Hf Hf O Hf O O O O Hf O Hf O O O O O O O O O O Hf O O Hf O Hf O O O O Y Y O Nb O Y O O O O O Nb O O O O O O Y O Nb Nb", "tags": "001001101000110110010000100110111011001001111000011011011100100101110101111211211112112222121222212212221121211121221122111221112212122211222112111111111111111111111111", "positions_angstrom": [[9.808, 4.388, 5.851], [6.827, 3.411, 7.645], [8.665, 5.956, 11.586], [0.954, 9.727, 6.299], [6.502, 7.398, 5.303], [4.582, 6.704, 9.944], [2.923, 4.449, 8.934], [2.878, 5.903, 8.207], [8.624, 7.568, 9.619], [0.759, 0.532, 5.313], [5.803, 4.938, 5.855], [9.678, 7.114, 7.307], [4.75, 5.394, 12.217], [4.103, 9.608, 11.155], [9.866, 4.404, 7.466], [3.439, 8.594, 8.767], [1.859, 3.395, 16.423], [4.779, 7.23, 7.14], [6.358, 0.833, 6.287], [7.476, 0.96, 10.26], [8.28, 4.0, 5.457], [10.03, 7.358, 5.743], [0.396, 3.266, 5.358], [7.738, 0.859, 7.185], [6.074, 4.093, 10.375], [0.888, 8.255, 5.617], [6.811, 3.658, 6.049], [9.619, 6.672, 10.545], [1.515, 9.087, 13.002], [4.859, 0.7, 7.003], [0.026, 4.238, 8.912], [2.751, 7.112, 11.966], [5.335, 2.842, 12.704], [3.263, 0.778, 7.437], [5.847, 3.23, 8.97], [2.898, 4.784, 10.538], [3.914, 7.117, 8.483], [10.159, 9.804, 7.321], [5.838, 4.204, 11.994], [6.037, 6.415, 6.498], [4.265, 3.652, 8.464], [9.815, 3.431, 12.703], [6.239, 1.724, 9.458], [1.541, 3.704, 8.662], [3.753, 6.0, 11.145], [0.844, 1.93, 6.164], [7.196, 6.24, 7.657], [6.655, 10.052, 5.306], [10.175, 5.834, 5.177], [0.177, 1.314, 11.477], [10.518, 5.691, 9.643], [2.39, 1.992, 6.726], [0.149, 7.553, 11.411], [3.202, 9.754, 9.87], [7.415, 8.677, 5.7], [6.968, 10.149, 10.96], [9.774, 3.264, 9.928], [3.206, 0.681, 9.068], [9.21, 0.554, 7.832], [8.287, 7.394, 8.075], [9.606, 2.569, 11.383], [6.299, 2.237, 5.442], [8.869, 8.301, 5.056], [1.539, 8.291, 11.599], [10.222, 1.77, 7.363], [7.058, 4.709, 12.961], [8.062, 2.024, 11.362], [5.457, 1.952, 14.054], [7.6, 8.695, 7.342], [8.815, 0.552, 9.381], [2.43, 9.941, 6.967], [7.821, 6.233, 12.946], [1.303, 7.088, 15.155], [5.624, 2.656, 19.749], [5.551, 7.88, 19.778], [5.587, 8.904, 23.704], [7.322, 6.756, 19.574], [3.853, 8.89, 14.73], [2.088, 8.906, 23.706], [7.42, 5.419, 18.07], [5.959, 10.349, 16.339], [4.075, 0.185, 15.693], [9.318, 1.895, 15.81], [3.833, 6.501, 21.702], [0.259, 2.893, 18.089], [5.567, 0.1, 20.03], [3.831, 2.503, 23.278], [9.085, 6.465, 23.663], [0.335, 9.225, 21.893], [2.085, 3.651, 23.716], [3.829, 8.284, 17.966], [5.582, 1.21, 23.649], [8.72, 9.93, 16.357], [2.085, 10.34, 22.172], [0.327, 1.255, 21.693], [5.587, 10.341, 22.176], [3.831, 1.25, 21.692], [2.108, 0.124, 19.918], [9.086, 10.345, 22.179], [9.087, 8.908, 23.711], [9.138, 5.355, 20.008], [3.836, 9.223, 21.887], [7.335, 1.254, 21.697], [3.837, 7.757, 23.282], [0.267, 1.572, 19.655], [7.326, 1.636, 19.679], [0.332, 2.503, 23.283], [3.776, 6.764, 19.532], [5.58, 3.652, 23.706], [0.364, 6.745, 19.588], [9.094, 9.358, 18.406], [9.092, 4.166, 18.247], [7.338, 7.757, 23.283], [0.355, 5.507, 17.989], [5.583, 5.091, 22.182], [2.084, 5.092, 22.188], [2.085, 9.427, 18.239], [0.248, 0.344, 18.027], [0.336, 7.759, 23.288], [9.083, 1.212, 23.653], [5.531, 5.407, 19.982], [2.076, 2.682, 19.724], [7.453, 2.652, 17.673], [9.085, 5.095, 22.189], [7.338, 6.503, 21.701], [0.78, 1.66, 16.324], [9.161, 0.112, 20.068], [2.044, 7.921, 19.708], [7.336, 3.977, 21.896], [7.339, 9.226, 21.89], [2.117, 0.046, 16.378], [2.085, 6.464, 23.659], [0.272, 8.218, 17.836], [2.081, 1.21, 23.644], [0.334, 3.978, 21.901], [5.588, 6.461, 23.653], [5.616, 9.356, 18.376], [7.364, 8.217, 18.053], [3.83, 3.974, 21.891], [7.333, 2.505, 23.283], [9.082, 3.654, 23.715], [3.878, 1.538, 19.564], [2.038, 5.353, 20.017], [0.331, 6.506, 21.705], [8.766, 6.097, 14.246], [9.123, 7.872, 19.812], [5.802, 9.278, 12.393], [9.983, 6.59, 16.075], [5.228, 0.386, 13.751], [0.411, 0.288, 13.044], [6.816, 7.442, 12.88], [8.636, 3.672, 14.427], [3.858, 6.059, 14.694], [1.099, 1.401, 14.339], [6.933, 2.129, 14.784], [4.326, 2.122, 15.211], [7.424, 0.237, 18.264], [2.187, 3.997, 18.176], [1.689, 9.326, 10.388], [9.013, 2.7, 19.829], [9.32, 10.376, 13.552], [3.777, 2.896, 18.033], [9.296, 4.556, 16.268], [4.002, 0.256, 17.97], [5.562, 4.174, 18.142], [3.58, 5.415, 17.995], [7.692, 0.94, 16.373], [2.866, 7.377, 14.245]]}, "run_times": ["melt and quench of 2 cells with the learned potential PET-MAD, 64 runs (168 atoms): 2,430 to 6,181 s each on 4 vCPUs (AMD EPYC, Intel Xeon).", "r²SCAN relaxation, 128 runs (168 atoms): 105 to 1,023 s each on 16 vCPUs (AMD EPYC, Intel Xeon).", "HSE06 single point, 4 runs (168 atoms): 433 to 1,474 s each on 16 vCPUs (AMD EPYC, Intel Xeon)."]}